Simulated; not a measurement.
{"formula": "Cs5AmO6", "space_group": "C2/m", "property": "Bader charges", "method": {"name": "r²SCAN, with Bader's analysis of the density", "program": "our DFT code", "known_error": "In our tests on over 100 crystals, our DFT code's and VASP's mean charges of an element differed by 0.01 e in the median, and by about 0.3 e at most, in perchlorates, where our DFT code's match a calculation with all the electrons."}, "notes": ["A Bader charge is not an oxidation state: in a salt it's usually smaller, and in an alloy it also counts how the atoms share the space.", "Our own script averages the atoms' charges, and gives any maximum of the density on a bond between two like atoms of a non-metal or metalloid to those atoms.", "The values leave out spin–orbit coupling.", "The remaining notes are on the crystal's structure and ground state.", "Nearly all the compounds of Am from which the hull is built are copies of like elements' compounds, so a missing competing phase is likelier than usual.", "A partly filled 5f shell has several states in r²SCAN, and a calculation can end in one that is up to 0.1 eV per atom above the lowest, with another gap and another ranking of the magnetic orders. In our tests against measurement, r²SCAN bound trivalent americium too weakly, by about 0.8 eV for each Am atom, and tetravalent by 0.4. So it can make americium divalent where it really isn't.", "r²SCAN puts the filled 5f levels of americium too high and the empty ones too low, so the real gap may be much wider than r²SCAN's, as it was by 1.5 to 2 eV in our tests of three dioxides.", "r²SCAN can choose the wrong magnetic order, or give one to a crystal that really has none."], "caution": "The crystal's structure or ground state is in some doubt; see the notes after the results.", "structure": {"cell": {"a": 7.108, "b": 12.308, "c": 6.861, "beta": 109.79}, "sites": [["Cs", "2a", 0, 0, 0], ["Cs", "4g", 0, 0.335, 0], ["Cs", "4h", 0, 0.1664, 0.5], ["Am", "2d", 0, 0.5, 0.5], ["O", "4i", 0.3304, 0, 0.6898], ["O", "8j", 0.1769, 0.3849, 0.682]], "relaxed_in": "r²SCAN", "starting_structure": "a guess, made by putting other elements into another crystal's structure, with its cell estimated from like compounds, by learned potentials and a fit to DFT's volumes"}, "values": {"mean_charges_e": {"Cs": 0.83, "Am": 2.54, "O": -1.11}, "mean_basin_volumes_Å3": {"Cs": 34.3, "Am": 13.2, "O": 16.3}}, "ground_state": {"method": "r²SCAN", "program": "our DFT code", "energy_above_hull_meV_per_atom": 0, "magnetic_order": "ferromagnetic", "kind_of_order_is_decided_in_this_method": false}, "notes_on_the_results": {"notes": ["The remaining notes are on the crystal's structure and ground state.", "The ground state's moments on americium are the spins alone, without the orbital moments that spin–orbit coupling brings. The real moments on americium, and their order, may be quite different, or they may vanish.", "The magnetic order is undecided, since the lowest states are too close to rank with confidence.", "The gap depends on the order: in r²SCAN and on the same k-points, another state, with opposed spins and no net moment, has a gap that is 0.08 eV wider.", "Spin–orbit coupling takes the ground state's largest spin moment from 2.48 to 0.23 μB."]}, "run_times": {"this_property": ["Our DFT code, r²SCAN single point with Bader charges (12 atoms, 162 k-points, spin-polarised): 42 s on 16 vCPUs (AMD EPYC)."]}}